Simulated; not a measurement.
{"formula": "C2H8N2O3", "space_group": "Pna2_1", "property": "relaxed structure and formation energy", "method": {"name": "r²SCAN+rVV10", "program": "dft", "known_error": "On molecular and organic crystals with hydrogen in our tests, none with a Hubbard U, it put 14 formation energies 0.1 eV per atom below their measured enthalpies, and made volumes 5% too small, on average. Its competing phases and elements may have used any of our builds. Put on one zero, their energies agreed within 0.13 meV per atom in nine of ten, but about one magnetic run in fifty ended in another state."}, "notes": ["The hull is built from a list of measured and predicted phases of these elements, in the same method. Most of those were relaxed by a learned potential and then loosely by DFT, which in a few left the potential's cell as it was.", "The formation energy leaves out zero-point energy, which matters with so much hydrogen, and in our tests those of compounds rich in N–H bonds lay 0.06 to 0.19 eV per atom below their measured enthalpies.", "The cohesive energy is relative to free atoms, and not to free molecules.", "An organic compound can lie far above the hull and still keep, since its bonds change only over high barriers.", "The groups are judged by their atoms' distances, and leave out bonds to metals.", "A label such as C1 counts that element's sites, in the structure's order.", "The formation energy is relative to graphite, H₂ molecules, O₂ molecules and N₂ molecules.", "Our list of phases has no other structure of this formula, so none was compared.", "In a crystal of molecules, the gap in r²SCAN+rVV10 was typically 35 to 45% narrower than by G₀W₀ in our tests."], "structure": {"cell": {"a": 9.846, "b": 9.481, "c": 5.444}, "sites": [["C", "4a", 0.1827, 0.0572, 0], ["C", "4a", 0.2035, 0.925, 0.3889], ["H", "4a", 0.0951, -0.0042, 0.9418], ["H", "4a", 0.1222, 0.8511, 0.3464], ["H", "4a", 0.1405, 0.5201, 0.6942], ["H", "4a", 0.151, 0.148, 0.1079], ["H", "4a", 0.163, 0.0195, 0.4747], ["H", "4a", 0.2031, 0.3774, 0.5618], ["H", "4a", 0.2209, 0.3767, 1.0078], ["H", "4a", 0.2411, 0.0919, 0.8416], ["O", "4a", 0.0187, 0.3994, 0.2869], ["O", "4a", 0.0493, 0.235, 0.5598], ["O", "4a", 0.1523, 0.7265, 0.9104], ["N", "4a", 0.0285, 0.6982, 0.9201], ["N", "4a", 0.2303, 0.4671, 0.6558]], "relaxed_in": "r²SCAN+rVV10", "before_relaxation": {"source": "a measured one from the Crystallography Open Database", "space_group": "Pna2_1", "cell": {"a": 9.955, "b": 9.768, "c": 5.719}, "sites": [["C", "4a", 0.183, 0.0648, 0], ["C", "4a", 0.2134, 0.9355, 0.3695], ["H", "4a", 0.1009, 0.0133, 0.9652], ["H", "4a", 0.1321, 0.8819, 0.3386], ["H", "4a", 0.1482, 0.5274, 0.6738], ["H", "4a", 0.1599, 0.1481, 0.0866], ["H", "4a", 0.1901, 0.0166, 0.4617], ["H", "4a", 0.2021, 0.4022, 0.5595], ["H", "4a", 0.2221, 0.3794, 0.9567], ["H", "4a", 0.2278, 0.0897, 0.8535], ["O", "4a", 0.02, 0.3894, 0.2932], ["O", "4a", 0.0451, 0.2369, 0.5671], ["O", "4a", 0.1462, 0.7435, 0.8852], ["N", "4a", 0.0273, 0.7067, 0.9163], ["N", "4a", 0.2255, 0.4789, 0.6436]]}}, "values": {"formation_energy_eV_per_atom": -0.356, "energy_above_hull_meV_per_atom": 397, "cohesive_energy_eV_per_atom": 3.84, "band_gap_eV": 4.13, "gap_is_direct": false, "least_direct_gap_eV": 4.16, "density_g_per_cm3": 1.41, "volume_Å3_per_atom": 8.47, "magnetic_order": "none", "covalent_groups_of_non_metals_per_formula_unit": {"C2H8N": 1, "NO3": 1}, "dimensions_of_bonding": 0, "is_polar": true, "nearest_neighbours_Å": {"H–N": 1.03, "C–H": 1.09, "O–N": 1.25}, "neighbours": {"C1 and C2": "3 H at 1.09 Å and 1 N at 1.48 Å", "H1, H2, H4, H5, H7 and H8": "1 C at 1.09 Å", "H3": "1 N at 1.04 Å, facing 1 O at 1.82 Å (N–H···O 174°)", "H6": "1 N at 1.03 Å, facing 1 O at 2.03 Å (N–H···O 138°)", "O1, O2 and O3": "1 N at 1.25 to 1.26 Å", "N1": "3 O (2 at 1.25 and 1 at 1.26 Å)", "N2": "2 H at 1.03 and 1.04 Å (106° apart) and 2 C at 1.48 Å (C–N–C 113°)"}, "lowest_mixture_of_other_formulas": [{"formula": "(NH4)2CO3·H2O", "space_group": "Pnma", "share_of_atoms": 0.567, "formation_energy_eV_per_atom": -0.855, "structure_is_from": "OQMD"}, {"formula": "NH4CH2O2N", "space_group": "Ibam", "share_of_atoms": 0.367, "formation_energy_eV_per_atom": -0.731, "structure_is_from": "the Materials Project"}, {"formula": "C", "share_of_atoms": 0.067}], "energy_above_that_mixture_meV_per_atom": 397}, "measured": ["Measured at 173 K: a = 9.955 Å, b = 9.768 Å and c = 5.719 Å (Vitze et al., Acta Crystallographica E, 2007; COD 2216206). The relaxed volume is 8.6% smaller. In the measured cell, the relaxed fractional coordinates put every atom but H within 0.21 Å of its measured place, and every H within 0.32 Å. A measured place of H is often rough, above all where it was found with X-rays, which hardly see H and put it too near the atom that it is bonded to.", "Measured: volume 9.27 Å³/atom (173 K, diffraction)."], "notes_on_the_results": {"notes": ["DFT reaches this structure both by itself and after a learned potential has taken the relaxation's first steps. No distortion of lower symmetry was looked for, except any that an order of spins or orbitals brings, so the crystal may be unstable against one.", "Its volume ends 9% smaller than in the measured structure from which it began. The calculation leaves out thermal and zero-point expansion.", "The strongest bonds, judged by their lengths, form separate C₂H₈N and NO₃ groups, and the shortest contact between those is H–O at 1.82 Å. Between atoms other than H it is O–N at 2.85 Å.", "The relaxed crystal is itself among the listed phases, and the Materials Project or the COD lists a sample in its space group.", "No moments survive from a start with parallel spins.", "The band gap is indirect, from Γ to the zone-boundary point k = (0, 0.5, 0.5). The least direct gap lies at the zone-boundary point k = (0, 0.5, 0.5). Here k is in the reciprocal axes of the conventional cell."]}, "run_times": {"relaxation_and_ground_state": ["The learned potential PET-MAD, first guess at the structure, which DFT may not use (60 atoms): 36 s on 4 vCPUs (AMD EPYC).", "r²SCAN+rVV10 single point, 2 runs (60 atoms, 16 k-points, spin-polarised): 24 to 31 s each on 4 vCPUs.", "r²SCAN+rVV10 relaxation, 3 runs (60 atoms): from 17 s (12 k-points, 4 steps) to 77 s (16 k-points, 11 steps) on 4 vCPUs (Intel Xeon 6975P-C), summing to 2.3 min.", "r²SCAN+rVV10 relaxation (60 atoms, 90 k-points, 2 steps): 16 s on 16 vCPUs (AMD EPYC).", "r²SCAN+rVV10 single point with band energies, 3 runs (60 atoms, 24 k-points): from 6 s (bands at 7 k-points) to 47 s (bands at 59 k-points) on 16 vCPUs, summing to 67 s.", "Together these used 37 vCPU-minutes."]}}